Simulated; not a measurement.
{"capacitor": "A film of wurtzite Ga₀.₆₇Sc₀.₃₃N (0001), 8 cation planes thick, at the polar bulk's lattice, between Ru-ended RuAl(001) electrodes", "model": "It's a periodic stack at 0 K, which starts as one domain with abrupt, coherent interfaces, though the search may move their outermost anions. One slab of the electrode joins the film's top to the next image's bottom, which shorts the capacitor. The cell's area is 85.2 Å², each plane has 9 of the film's cations, and the electrodes are strained onto it. The alloy is one ordered arrangement, with the same composition in every layer, and its rarer cations in zigzag chains of neighbours across the film, so its gap can differ from a random alloy's. Unless a change is named, the film starts stoichiometric, in whole bilayers. Polarisation is counted from the flat, layered form's, so it points to the metal-polar face.", "method": "Plane-wave PAW DFT in VASP 6.6.1 at 520 eV, with 2 irreducible k-points, Gaussian smearing of 0.15 eV and no spin. For each face the learned potential PET-MAD proposed structures, from a basin-hopping search of the registry and the outermost atoms' places, at one orientation of the electrode. Where it found several low ones, they were ranked by three DFT steps each, in a film of 6 cation planes whose middle was held as in the bulk. The whole stack's atoms and its third cell vector were then relaxed in r²SCAN+rVV10, with PET-MAD proposing the steps. Every other method is a single point on that structure. A barrier is the distance from the Fermi level to the film's band edge, extrapolated to its outermost cations along the straight line of the electrostatic potential at its middle's atoms, whose slope is the field. In a polar (001) fluorite that line is fitted with a tail from each face, which falls to 31% a plane, so its field is the one that the middle would have without the faces' distortions. r²SCAN+rVV10's edges are those of a crystal that repeats the film's middle, on a Γ-centred mesh and without spin–orbit coupling. Each other method's edges are those, moved by its difference from r²SCAN+rVV10 in the bulk. r²SCAN+rVV10, PBEsol, LDA and RPBE, whose gaps are too small, are each self-consistent in the whole stack. The values with HSE06's edges keep r²SCAN+rVV10's potential and Fermi level in the stack. The polarisation is the Berry phase of the crystal that repeats the middle, and the displacement field adds the electrons' response to the film's field, by PBEsol's optical permittivity. A layer's offset is null where it lacks a fifth or more of the bulk's anions. A contact is a pair within 1.2 times the sum of its covalent radii, and isn't a bond where anions lie between two metals.", "known_errors": "These ideal interfaces miss our marks against measured ones, which are rough, oxidised and full of defects. Our 52 barriers with HSE06's edges are a mean of 0.6 eV (28%) off, counting three that we couldn't calculate as wholly wrong, and their changes between electrodes 0.47 eV (94%), with 71% of signs right. In GaN the Fermi level always came out too near the valence band, by up to 1.2 eV. In our own tests, HSE06 in the whole stack differed from its edges alone by a mean of 0.15 eV, and by up to 0.7 (25%). An electrode twice as thick moved two stacks' barriers by up to 0.07 eV (3%), and Quantum ESPRESSO matched VASP's PBEsol barriers to a mean of 0.01 eV (under 1%). The barriers' changes on switching also miss our mark. Eight are a mean of 0.7 eV (130%) from measured ones, which is worse than guessing no change. SrRuO₃'s screening length on BaTiO₃ is 2.1 and 3.4 times two measured ones. An electrode twice as thick moved two stacks' changes by 0.05 eV (14 and 10%). Faces of nearly the same energy can have very different barriers, and the search can miss a lower one. Between HfO₂, Hf₀.₅Zr₀.₅O₂ and ZrO₂ on one electrode, beyond the usual shift between those films, 30% of the barriers differed by over 0.25 eV (14% of their mean), and the worst by 2.5 eV, which can reverse the change on switching. So such a difference may come from the face that was found, and not from the film or electrode.", "doubts": ["Some of these results are doubtful; see the notes after them."], "the_film's_bulk": {"lattice": "stress-free", "atoms_in_its_cell": 12, "that_cell's_r²SCAN+rVV10_edges_A": [5.725, 5.725, 5.174], "angles_deg": [90.0, 90.0, 120.0], "gaps_eV": {"r²SCAN+rVV10": 3.49, "PBEsol": 3.05, "LDA": 3.09, "RPBE": 3.19, "HSE06": 4.32}, "the_polar_phase's_r²SCAN+rVV10_polarisation_across_the_film_uC_per_cm2": 114.9, "its_PBEsol_optical_permittivity": 6.32}, "the_electrodes": {"crystal": "CsCl-type RuAl", "face": "Ru-ended RuAl(001)", "r²SCAN+rVV10_bulk_a_b_c_A": [2.981, 2.981, 2.981], "principal_strains_to_fit_the_film_percent": [-0.2, -4.0], "atomic_planes": 7, "atoms_in_its_first_plane": {"Ru": 10}}, "on_switching": {"about": "The downward state is the upward one inverted. Each polarity has its own lowest interfaces, so these include any change in their bonding or registry, which a real electrode may not follow. The effective screening length is ε₀ times the barrier's change over the displacement field's, and is negative where that bonding outweighs the imperfect screening.", "either_electrode": {"electron_barrier_with_the_polarisation_pointing_away_less_towards_it_eV": {"the_methods_agree_in_sign": "yes", "PBEsol_on_a_finer_k-mesh": 0.5}}}, "polarised_upwards": {"outcome": "It stays polar, with 99% of the bulk's polarisation across its middle.", "between_the_outermost_cation_planes_A": 18.07, "barriers_at_the_bottom_and_top_eV": {"HSE06's edges on r²SCAN+rVV10's line-up": {"for_electrons": [2.07, 1.51], "for_holes": [2.24, 2.8]}, "r²SCAN+rVV10": {"for_electrons": [1.74, 1.18], "for_holes": [1.73, 2.29]}, "PBEsol": {"for_electrons": [1.47, 0.95], "for_holes": [1.56, 2.08]}, "LDA": {"for_electrons": [1.52, 1.0], "for_holes": [1.55, 2.07]}, "RPBE": {"for_electrons": [1.57, 1.04], "for_holes": [1.6, 2.13]}, "PBEsol_on_a_finer_k-mesh": {"for_electrons": [1.46, 0.96], "for_holes": [1.57, 2.07]}}, "r²SCAN+rVV10_in_the_middle": {"upward_polarisation_of_its_structure_at_no_field_uC_per_cm2": 113.4, "upward_displacement_field_uC_per_cm2": 111.7, "strain_across_the_film_percent": 0.0}, "r²SCAN+rVV10_cation_planes_from_the_bottom": {"height_A": [0.0, 2.58, 5.17, 7.75, 10.34, 12.93, 15.51, 18.07], "cations'_offset_above_their_layer's_anions_A": [0.56, 0.56, 0.57, 0.57, 0.57, 0.58, 0.56, 0.33], "that_offset_in_the_bulk_A": [0.58, 0.58, 0.58, 0.58, 0.58, 0.58, 0.58, 0.58], "states_at_the_Fermi_level_per_eV_and_cation": [0.064, 0.0053, 0.00071, 0.00022, 0.00069, 0.0058, 0.031, 0.066], "cations'_mean_Bader_charge_e": [1.66, 1.7, 1.7, 1.7, 1.7, 1.69, 1.63, 1.33]}, "r²SCAN+rVV10_interfaces": {"bottom": {"outermost_cations_to_the_electrode's_first_plane_A": 2.44, "that_plane's_buckling_A": 0.21, "outermost_non-metals'_heights_beyond_those_cations_A": {"N": [0.28, 0.28, 0.55, 0.56, 0.61, 0.62, 0.62, 0.78, 0.78]}, "contacts_from_the_film_to_the_electrode": [{"pair": "N–Ru", "per_nm2": 14.1, "shortest_and_mean_A": [2.01, 2.13]}, {"pair": "Ga–Ru", "per_nm2": 11.7, "shortest_and_mean_A": [2.63, 2.97]}, {"pair": "Sc–Ru", "per_nm2": 12.9, "shortest_and_mean_A": [2.72, 3.17]}], "Bader_charge_of_the_electrode's_nearer_half_e_per_nm2": 2.31, "outermost_non-metals'_mean_Bader_charges_e": {"N": -1.51}, "search": "PET-MAD relaxed 192 structures, and DFT tried 4. In J/m² over the chosen one they had 0.00, 0.19, 0.19, 0.21 in r²SCAN+rVV10, roughly, and 0.00, 0.09, 0.12, 0.14 on PET-MAD."}, "top": {"outermost_cations_to_the_electrode's_first_plane_A": 1.93, "that_plane's_buckling_A": 0.23, "outermost_non-metals'_heights_beyond_those_cations_A": {"N": [-0.83, -0.63, -0.63, -0.57, -0.53, -0.51, -0.5, -0.44, 1.71]}, "contacts_from_the_film_to_the_electrode": [{"pair": "N–Al", "per_nm2": 1.2, "shortest_and_mean_A": [1.98, 1.98]}, {"pair": "N–Ru", "per_nm2": 11.7, "shortest_and_mean_A": [2.02, 2.32]}, {"pair": "Ga–Ru", "per_nm2": 23.5, "shortest_and_mean_A": [2.43, 2.68]}, {"pair": "Sc–Ru", "per_nm2": 14.1, "shortest_and_mean_A": [2.58, 3.0]}, {"pair": "Sc–Al", "per_nm2": 1.2, "shortest_and_mean_A": [3.38, 3.38]}], "this_face_has_reacted": "The electrode took 1 of the film's N in each cell, against 9 of its cations in a plane.", "Bader_charge_of_the_electrode's_nearer_half_e_per_nm2": -0.65, "outermost_non-metals'_mean_Bader_charges_e": {"N": -1.59}, "search": "PET-MAD relaxed 192 structures, and DFT tried 4. In J/m² over the chosen one they had 0.00, 0.01, 0.03, 0.05 in r²SCAN+rVV10, roughly, and 0.00, 0.02, 0.02, 0.03 on PET-MAD."}}, "r²SCAN+rVV10_structure": {"formula": "Sc24N72Ga48Ru40Al30", "cell_A": [[5.725, 0.0, 0.0], [-2.862, 14.874, 0.0], [1.333, 2.982, 31.561]], "only_these_atoms_are_printed": "those from 0.7 Å inside the outermost cations' planes to 3.7 Å outside", "atoms_x_y_z_A": "Ru 1.75 4.27 -2.52; Ru -1.12 10.59 -2.51; Ru 1.80 13.68 -2.49; Ru 4.65 1.21 -2.49; Ru 1.78 7.57 -2.47; Ru -1.09 7.29 -2.46; Ru 1.81 10.04 -2.41; Ru 4.69 4.81 -2.41; Ru 1.79 1.43 -2.31; Ru -1.08 13.44 -2.31; N 1.82 3.10 -0.78; N -1.04 11.79 -0.78; N 2.00 0.01 -0.62; N -1.02 8.13 -0.62; N 1.85 6.77 -0.61; N 1.88 13.14 -0.56; N 4.73 1.75 -0.55; N -0.84 4.93 -0.28; N 2.02 9.97 -0.28; Sc 2.83 4.97 -0.11; Sc -0.04 9.93 -0.10; Sc 0.02 0.01 -0.01; Ga 0.05 3.25 0.02; Ga 2.91 11.64 0.02; Ga 2.94 1.69 0.04; Ga 0.08 13.20 0.04; Ga 0.05 6.63 0.05; Ga 2.91 8.27 0.05; N -0.02 13.12 17.44; N 2.88 1.72 17.45; N 0.28 7.08 17.51; N 0.00 3.29 17.54; N 2.79 11.44 17.56; N 2.79 4.80 17.57; N -0.14 10.05 17.64; Sc -1.10 14.86 17.70; Sc -0.92 5.28 17.92; Ga 4.74 1.64 18.01; Ga 1.85 13.12 18.01; Sc 1.79 9.33 18.04; Ga -1.21 8.46 18.09; Ga -1.10 11.70 18.18; Ga 1.84 3.16 18.20; Ga 1.78 6.17 18.50; N 1.62 0.01 19.79; Ru 0.15 10.38 19.92; Ru 3.07 10.59 19.94; Ru 0.20 7.41 19.96; Ru 3.10 4.45 19.97; Ru 0.26 4.28 19.98; Ru 3.20 7.48 19.98; Ru 0.22 13.39 19.99; Ru 3.10 1.49 20.01; Ru 3.12 13.44 20.13; Ru 0.29 1.49 20.15; Al 1.67 8.96 21.39; Al 1.67 5.91 21.44; Al 4.56 5.89 21.46; Al -1.20 9.01 21.49; Al 1.60 11.86 21.50; Al -1.17 11.89 21.55; Al 4.50 0.02 21.57; Al 4.49 3.00 21.57; Al 1.73 2.99 21.59; Al 1.70 0.01 21.76"}}, "notes_on_the_results": {"doubts": ["In this stack, the top face reacted in the search and isn't abrupt, as the electrode took 1 of the film's N in each cell, against 9 of its cations in a plane."]}, "run_times": ["r²SCAN+rVV10 relaxation of the film's bulk crystal in VASP (12 atoms): 2,626 s on 32 vCPUs (AMD EPYC).", "r²SCAN+rVV10, PBEsol, LDA, RPBE, TASK band edges of the film's bulk crystal in VASP (12 atoms): 239 s on 32 vCPUs (AMD EPYC).", "HSE06 band edges of the film's bulk crystal in VASP (12 atoms): 3,749 s on 32 vCPUs (AMD EPYC).", "r²SCAN+rVV10 Berry phases and PBEsol optical permittivity of the film's bulk crystal in VASP (12 atoms): 886 s on 32 vCPUs (AMD EPYC).", "r²SCAN+rVV10 relaxation of an electrode's bulk crystal in VASP (2 atoms): 301 s on 16 vCPUs (AMD EPYC).", "search for an interface's structure with the learned potential PET-MAD, 2 runs (142 atoms): 548 to 749 s each on 32 vCPUs (Intel Xeon).", "first relaxation of a capacitor with the learned potential PET-MAD, 8 runs (178 to 214 atoms): 15 to 63 s each on 8 vCPUs (AMD EPYC).", "r²SCAN+rVV10 relaxation of a capacitor in VASP, with steps from PET-MAD, 8 runs (178 to 214 atoms): 3,208 to 6,969 s each on 32 vCPUs (AMD EPYC, Intel Xeon).", "r²SCAN+rVV10 single point of a capacitor in VASP, with Bader charges by critic2 (214 atoms): 2,055 s on 32 vCPUs (AMD EPYC).", "PBEsol, LDA, RPBE single points of a capacitor in VASP (214 atoms): 2,859 s on 32 vCPUs (AMD EPYC).", "PBEsol single point of a capacitor in VASP (214 atoms): 3,094 s on 32 vCPUs (AMD EPYC).", "r²SCAN+rVV10 single point of a capacitor with spin in VASP (214 atoms): 3,466 s on 32 vCPUs (AMD EPYC).", "tighter r²SCAN+rVV10 single point of a capacitor with spin in VASP (214 atoms): 7,749 s on 32 vCPUs (Intel Xeon).", "r²SCAN+rVV10 band edges and Berry phase of a crystal that repeats the film's middle in VASP (12 atoms): 115 s on 32 vCPUs (AMD EPYC)."]}